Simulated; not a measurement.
{"step": "HCO* → CH* + O*", "covered_by": "Si*, 16 in the cell, or 13.7 a nm²", "face": "CoSi(100)", "about": "Part of a network of reactions for the thermal atomic layer deposition of CoSi on itself. The slab was cut from the crystal at rev-vdW-DF2's lattice (a = 4.419 Å), and is 7.5 Å thick, with its lowest 50% of atoms held and Co and Si outermost. In rev-vdW-DF2 it had the lowest surface energy, by only 1 to 3%, of 29 endings of 6 low-index faces that aren't polar, each in its smallest cell, at chemical potentials midway between those of the film's equilibria with its two neighbouring solids. In rev-vdW-DF2's tests of this slab with Cl, CO and an adatom, a finer k-mesh than the energies' moved an energy of adsorption by up to 0.008 eV (0.5%), a wider cell (where the site was the same) by 0.005 eV (0.3%), and more held layers by 0.01 eV (0.7%), where the percentages are of those energies' mean size. The clean slab has no moment in rev-vdW-DF2, but r²SCAN+rVV10 has a magnetic state that is 20 meV an atom lower, which isn't used.", "method": "Plane-wave PAW DFT in our DFT code. rev-vdW-DF2 made the structures and vibrations, from starts that learned potentials proposed, and r²SCAN+rVV10, optB88-vdW and RPBE are single points on those structures. optB88-vdW is close kin to rev-vdW-DF2, so their agreement shows little. RPBE has no dispersion, so it binds large fragments too weakly, to the slab and to each other. A star marks what is adsorbed. Energies are electronic, with no zero-point energy unless they say so. PET-MAD ran with D3 dispersion. The slab is Co48Si48, with its lowest 48 atoms held, in a cell of 1.17 nm² by 25 Å, with a dipole correction. Its k-mesh is 2×2 shifted for structures and 3×3 for energies, which are extrapolated from a Gaussian smearing of 0.2 eV. Each energy had a search for lower electronic states. rev-vdW-DF2's also tested for a magnet, and the other methods have spin only where it found one. In a bond or a structure the slab's atoms are marked (s) and the layer's (l), and z is from the slab's highest atom under the layer alone. Atoms count as bonded within 1.22 times the sum of their covalent radii plus 0.1 Å, and hollows of different stacking aren't told apart. Wavenumbers are with the slab held still, so by the reduced mass the stretch of a bond to one of its atoms is too low, by up to about half where that atom is much the lighter. The layer is held still too, so the stretch of a heavy atom's bond to one of its light atoms can be several times too low. The layer serves as the surface. Its atoms stay near their places in the lowest arrangement found in which all touch the slab, and none of the slab's moves by over about 1.8 Å. Each energy is taken against that layer alone. Whatever the equation names is added to the whole layer. Whether such a layer would form, or last at a process's temperature, isn't tested here. Each reactant and product is at its lowest found, in a cell of its own with the whole layer.", "the_layer_alone_in_rev-vdW-DF2": {"copies_by_their_bonds": {"Si to 1 Co and 1 Si": 6, "Si to 2 Co and 1 Si": 3, "Si to 1 Co": 2, "Si to 2 Co and 2 Si": 2, "Si to 1 Si": 2, "Si to 2 Co and 3 Si": 1}, "contacts_of_bonding_length_between_copies": {"Si–Si": 22}}, "search": "The learned potential PET-MAD began 18 scans and 40 guesses with the bonds half made, and refined the lowest. Another search began from a low pose of HCO* that DFT had relaxed, and DFT also tried pulling that apart. DFT tried only the lowest few paths, and a lower one may exist. Moves between sites are taken to be faster than the step.", "known_errors": ["Against 15 barriers of small molecules on Ru, Rh, Ir and NiAl, derived from measurements (three are those of functionals that match molecular beams, one of them RPBE), the mean absolute error was 0.41 eV (46% of the mean size) in rev-vdW-DF2, 0.50 (55%) in r²SCAN+rVV10, 0.35 (39%) in optB88-vdW and 0.16 (18%) in RPBE. On average rev-vdW-DF2 put the 7 from the gas 0.56 eV (77%) too low, the 5 splittings on the surface 0.29 eV (31%) too low and the 3 recombinations 0.28 eV (22%) too high. In rev-vdW-DF2, 29 differences between them of over 0.2 eV (0.87 on average) were 58% off, and 86% had the right sign. So rev-vdW-DF2 missed our pass mark (0.2 eV and 25%, with differences under 50% off and 85% right in sign). RPBE met it. Trends between faces are barely tested. No measured case had a halogen, a precursor or a large ligand, or was on Mo or a silicide.", "That check is of clean faces. Among spectators only two values were checked, water's binding among O on Ru and CO's barrier to burning among O on Rh (with 0.44 of a layer, against the measured 0.5), and the mean absolute error was 0.18 eV (20% of the mean size) in rev-vdW-DF2, 0.33 (37%) in r²SCAN+rVV10, 0.18 (21%) in optB88-vdW and 0.27 (30%) in RPBE. These are too few for a pass.", "A lower arrangement may exist. A fragment that is no step's reactant has seldom had such a start.", "Of 161 random states and tops on covered faces, a search twice as long from another seed found one lower by over 0.1 eV for 29 (18%), by 1.12 eV at most, and only a higher one for 25. It found one for 1 of the 2 that had none.", "In 14 random cases with no spin in the narrower cells, VASP's r²SCAN+rVV10 gave the saddles' heights over their two ends within 0.008 eV of this program's on average (1.0% of their mean size), and 0.04 eV at worst."], "outcome": "The top is a saddle that was converged on DFT's forces, with a negative curvature along its mode. DFT relaxations from its two sides gave the structures before and after it. Those could stop at 0.05 eV/Å, so either may be a shelf and no true minimum.", "top_above_the_reactants_eV": {"covered": {"r²SCAN+rVV10": 1.34, "optB88-vdW": 1.19, "RPBE": 1.49}}, "top_above_the_products_eV": {"covered": {"rev-vdW-DF2": 2.52, "r²SCAN+rVV10": 2.74, "optB88-vdW": 2.47, "RPBE": 2.57, "range": "0.27 eV, 10% of their mean size (0.27 eV without RPBE)"}, "clean": {"rev-vdW-DF2": 1.23, "r²SCAN+rVV10": 1.32, "optB88-vdW": 1.32, "RPBE": 1.05}}, "reaction_energy_eV": {"covered": {"rev-vdW-DF2": -1.1, "r²SCAN+rVV10": -1.4, "optB88-vdW": -1.28, "RPBE": -1.08, "range": "0.32 eV, 26% of their mean size (0.30 eV without RPBE)", "signs": "agree"}}, "rise_of_the_top_from_the_clean_face_eV": {"r²SCAN+rVV10": 0.03, "optB88-vdW": -0.14, "RPBE": 0.05, "signs": "differ, but only by RPBE's"}, "rates": {"about": "By transition-state theory, at kT/h over the highest in free energy of the top and the two sides, with no tunnelling, diffusion or count of equivalent paths. Where two fragments meet, a constant is per site, and is to be multiplied by both coverages. The adsorbate's atoms vibrate harmonically on a rigid slab, with imaginary modes and those under 50 cm⁻¹ raised to that, which understates the entropy of what is loosely bound. They leave out the layer's own vibrations and the entropy of its arrangements.", "°C": [200, 300, 400], "forward": {"rev-vdW-DF2_zero_point_change_to_the_top_eV": -0.07, "rev-vdW-DF2_prefactor_over_the_top_at_300_°C_per_s": "1.1e+13", "log10_rate_constant_per_s": {"rev-vdW-DF2": [-1.4, 1.2, 3.0], "r²SCAN+rVV10": [-0.6, 1.9, 3.6], "optB88-vdW": [1.1, 3.2, 4.7], "RPBE": [-2.1, 0.6, 2.5], "range": [3.2, 2.6, 2.2], "range_without_RPBE": [2.5, 2.0, 1.7]}}, "backward": {"rev-vdW-DF2_zero_point_change_to_the_top_eV": -0.04, "rev-vdW-DF2_prefactor_over_the_top_at_300_°C_per_s": "1.1e+13", "log10_rate_constant_per_s": {"rev-vdW-DF2": [-13.4, -8.8, -5.5], "r²SCAN+rVV10": [-15.8, -10.7, -7.1], "optB88-vdW": [-12.9, -8.3, -5.1], "RPBE": [-13.9, -9.2, -5.8], "range": [2.9, 2.4, 2.0], "range_without_RPBE": [2.9, 2.4, 2.0]}}}, "in_rev-vdW-DF2": {"apart": {"HCO*": "C to 2 Si; O to 1 Si", "CH*": "C to 3 Si", "O*": "O to 2 Si"}, "along_the_path": {"before": {"eV_against_the_top_on_the_structures_mesh": -0.09, "parting_C1–O3_Å": 1.52, "bonded": "C to 2 Si; O to 2 Si"}, "top": {"eV_against_the_top_on_the_structures_mesh": 0.0, "parting_C1–O3_Å": 1.79, "bonded": "C to 2 Si; O to 2 Si"}, "after": {"eV_against_the_top_on_the_structures_mesh": -1.73, "parting_C1–O3_Å": 2.84, "bonded": "C to 3 Si; O to 2 Si"}}, "at_the_top": {"bonds_to_the_slab_Å": {"C1–Si(l)": [1.86, 1.88], "O3–Si(l)": [1.73, 1.81]}, "own_bonds_Å": {"C1–H2": 1.09}, "bader_charge_e": -2.41, "bader_charges_e": {"C1": -1.11, "H2": 0.1, "O3": -1.4}, "work_function_eV": {"the_layer_alone": 4.54, "with_it": 4.32}, "wavenumbers_cm-1": "332i 272 328 473 525 630 748 926 3099", "structure_Å": "C1 0.00 0.00 3.04; H2 -0.10 0.13 4.12; O3 -0.35 1.64 2.40; Si(l) 1.04 0.76 1.67; Si(l) -0.64 -1.22 1.78; Si(l) -1.38 2.71 1.52"}}, "doubts": ["Some of these results are doubtful; see the notes after them."], "notes_on_the_results": {"doubts": ["HCO* moves distant atoms of the slab or the layer by up to 0.76 Å, so its energy may include a change of the face itself.", "The clean face's top has a moment, but r²SCAN+rVV10 would make the whole slab a magnet. So that method ran without spin, and its energy includes rev-vdW-DF2's change with spin, of -0.02 eV."]}, "run_times": ["a search for a fragment's layers with the learned potential PET-MAD (120 atoms): 4,148 s on 16 vCPUs (AMD EPYC).", "anneals by molecular dynamics, and relaxations with a learned potential, and not DFT (112 atoms): 157 s on one shared H100.", "relaxations with a learned potential, and not DFT (112 atoms): 2 s on one shared H100.", "rev-vdW-DF2 relaxation of a slab in our DFT code, 5 runs (112 atoms): 74 to 104 s each on 16 vCPUs (AMD EPYC).", "rev-vdW-DF2 single point on a slab in our DFT code, with a search for lower electronic states, 4 runs (112 to 115 atoms): 29 to 812 s each on 16 vCPUs (AMD EPYC, Intel Xeon).", "a search for a fragment's poses with the learned potential PET-MAD (115 atoms): 399 s on 16 vCPUs (AMD EPYC).", "a search for a step's saddles with the learned potential PET-MAD, 2 runs (115 atoms): 1,243 to 2,118 s each on 16 vCPUs (AMD EPYC, Intel Xeon).", "rev-vdW-DF2 search for a saddle and its ends in our DFT code, with the learned potential PET-MAD choosing the steps, 3 runs (115 atoms): 1,007 to 4,828 s each on 16 vCPUs (AMD EPYC, Intel Xeon).", "r²SCAN+rVV10 single point on a slab in our DFT code, with a search for lower electronic states, 2 runs (112 to 115 atoms): 215 to 573 s each on 16 vCPUs (Intel Xeon).", "optB88-vdW single point on a slab in our DFT code, with a search for lower electronic states, 2 runs (112 to 115 atoms): 105 to 139 s each on 16 vCPUs (Intel Xeon).", "RPBE single point on a slab in our DFT code, with a search for lower electronic states, 2 runs (112 to 115 atoms): 55 to 128 s each on 16 vCPUs (Intel Xeon).", "rev-vdW-DF2 force constants of an adsorbate by finite differences in our DFT code (115 atoms): 773 s on 16 vCPUs (Intel Xeon)."]}